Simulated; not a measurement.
{"material": "amorphous Ca₀.₇Be₀.₃O₁ on GaN", "family": "amorphous insulators on GaN and silicon carbide", "design": {"channel": "GaN", "host": "Ca", "guest": "Be", "share": 0.3, "nitrogen": 0}, "what": "one periodic stack of amorphous Ca₀.₇Be₀.₃O₁ and GaN(0001), with two interfaces", "formula": "Be19Ca44Ga120H18N120O72", "method": "Quenched from the melt with the learned potential PET-MAD, and partly relaxed in r²SCAN with the channel's inner planes held. The barriers use this stack's line-up, HSE06 edges for the channel, and dielectric-dependent PBE0 edges for the vibrating glass. The channel is two mirrored halves, whose backs are capped with hydrogen and face each other across a gap.", "check_against_measurements": {"summary": "Barriers for holes were compared with 18 photoemission values from three groups, mostly of simple oxides on GaN. A change of insulator within one group's values was 0.63 eV off, against 1.03 eV for predicting no change, but among the metal oxides alone it was hardly better than predicting no change. Barriers for electrons failed the same check (1.6 eV off, no better than no change), and oxynitrides, the interface's own dipole and the other properties are unchecked.", "properties": {"barrier for holes": {"bar": "missed, with an error in a change of 0.63 eV, where 0.5 was allowed and predicting no change gives 1.03", "least_change_taken_as_resolved": "0.65 eV"}}, "failed": {"barrier for electrons": "an error in a change of 1.63 eV, against a bar of 0.50 and 1.60 for predicting no change"}}, "known_limit": "Against 12 measured cases on GaN and SiC, ten of this method's conduction edges were within about 0.8 eV, as often high as low. MgO's was about 3 eV too low, and that of an oxide of Al and Ti 1.5 eV too high. So a change in the barrier for electrons between insulators was no better than predicting none.", "caveats": ["By our own rule, a cell is partly crystallised if its cations' strongest Bragg peak is over half a perfect crystal's. Glassy ones have 0.15 to 0.4 of it, and some lie between.", "The hybrid's gaps of these glasses can miss those of real films by about 2 eV either way. Silica's is 9.9 eV against a measured 8.9 (Afanas'ev and Stesmans, 2000), and MgO's barriers on GaN are 2.3 eV for holes and 0.1 for electrons, against a measured 1.2 and 2.8 (Supardan and colleagues, 2019)."], "quench_ps": 13.8, "partly_crystallised": false, "strongest_bragg_peak_of_the_cations": 0.21, "barriers_ev": {"electrons": 1.005, "holes": 1.265}, "r2scan_gap_at_one_k_point_ev": 2.051, "largest_force_left_ev_angstrom": 0.073, "structure_from_learned_potential": {"lattice_angstrom": [[9.567, 5.524, 0.0], [-9.567, 5.524, 0.0], [0.0, 0.0, 53.325]], "sites_fractional": [["Ga", 0.9885, 0.4916, 0.5275], ["Ga", 0.1676, 0.8284, 0.5273], ["Ga", 0.0077, 0.0022, 0.5278], ["Ga", 0.1661, 0.3438, 0.5265], ["Ga", 0.3297, 0.6721, 0.5172], ["Ga", 0.3353, 0.1706, 0.5262], ["Ga", 0.5016, 0.5036, 0.5252], ["Ga", 0.6624, 0.828, 0.5283], ["Ga", 0.4978, 0.0026, 0.5288], ["Ga", 0.6702, 0.3374, 0.5187], ["Ga", 0.8393, 0.6756, 0.5287], ["Ga", 0.8308, 0.1608, 0.5301], ["N", 0.1559, 0.6573, 0.5128], ["N", 0.3328, 0.0018, 0.5149], ["N", 0.1714, 0.1772, 0.5147], ["N", 0.336, 0.5058, 0.5132], ["N", 0.5006, 0.8394, 0.514], ["N", 0.5014, 0.3364, 0.5131], ["N", 0.6693, 0.6676, 0.5145], ["N", 0.8327, 0.9953, 0.5162], ["N", 0.6667, 0.1666, 0.5148], ["N", 0.8329, 0.5079, 0.5133], ["N", 0.0055, 0.8353, 0.5144], ["N", 0.9931, 0.3279, 0.5146], ["Ga", 0.1624, 0.6656, 0.4764], ["Ga", 0.3332, 0.9999, 0.4783], ["Ga", 0.1666, 0.1674, 0.4781], ["Ga", 0.3331, 0.4981, 0.4763], ["Ga", 0.5035, 0.837, 0.4769], ["Ga", 0.4984, 0.3332, 0.4764], ["Ga", 0.6684, 0.6676, 0.478], ["Ga", 0.8341, 0.9997, 0.479], ["Ga", 0.6673, 0.1643, 0.4775], ["Ga", 0.8356, 0.5038, 0.4768], ["Ga", 0.0006, 0.8338, 0.4781], ["Ga", 0.9983, 0.332, 0.4782], ["N", 0.0, 0.5, 0.4655], ["N", 0.1667, 0.8333, 0.4655], ["N", 0.0, 0.0, 0.4655], ["N", 0.1667, 0.3333, 0.4655], ["N", 0.3333, 0.6667, 0.4655], ["N", 0.3333, 0.1667, 0.4655], ["N", 0.5, 0.5, 0.4655], ["N", 0.6667, 0.8333, 0.4655], ["N", 0.5, 0.0, 0.4655], ["N", 0.6667, 0.3333, 0.4655], ["N", 0.8333, 0.6667, 0.4655], ["N", 0.8333, 0.1667, 0.4655], ["Ga", 0.0, 0.5, 0.4287], ["Ga", 0.1667, 0.8333, 0.4287], ["Ga", 0.0, 0.0, 0.4287], ["Ga", 0.1667, 0.3333, 0.4287], ["Ga", 0.3333, 0.6667, 0.4287], ["Ga", 0.3333, 0.1667, 0.4287], ["Ga", 0.5, 0.5, 0.4287], ["Ga", 0.6667, 0.8333, 0.4287], ["Ga", 0.5, 0.0, 0.4287], ["Ga", 0.6667, 0.3333, 0.4287], ["Ga", 0.8333, 0.6667, 0.4287], ["Ga", 0.8333, 0.1667, 0.4287], ["N", 0.1667, 0.6667, 0.4167], ["N", 0.3333, 1.0, 0.4167], ["N", 0.1667, 0.1667, 0.4167], ["N", 0.3333, 0.5, 0.4167], ["N", 0.5, 0.8333, 0.4167], ["N", 0.5, 0.3333, 0.4167], ["N", 0.6667, 0.6667, 0.4167], ["N", 0.8333, 1.0, 0.4167], ["N", 0.6667, 0.1667, 0.4167], ["N", 0.8333, 0.5, 0.4167], ["N", 0.0, 0.8333, 0.4167], ["N", 1.0, 0.3333, 0.4167], ["Ga", 0.1667, 0.6667, 0.38], ["Ga", 0.3333, 1.0, 0.38], ["Ga", 0.1667, 0.1667, 0.38], ["Ga", 0.3333, 0.5, 0.38], ["Ga", 0.5, 0.8333, 0.38], ["Ga", 0.5, 0.3333, 0.38], ["Ga", 0.6667, 0.6667, 0.38], ["Ga", 0.8333, 1.0, 0.38], ["Ga", 0.6667, 0.1667, 0.38], ["Ga", 0.8333, 0.5, 0.38], ["Ga", 0.0, 0.8333, 0.38], ["Ga", 1.0, 0.3333, 0.38], ["N", 0.0, 0.5, 0.368], ["N", 0.1667, 0.8333, 0.368], ["N", 0.0, 0.0, 0.368], ["N", 0.1667, 0.3333, 0.368], ["N", 0.3333, 0.6667, 0.368], ["N", 0.3333, 0.1667, 0.368], ["N", 0.5, 0.5, 0.368], ["N", 0.6667, 0.8333, 0.368], ["N", 0.5, 0.0, 0.368], ["N", 0.6667, 0.3333, 0.368], ["N", 0.8333, 0.6667, 0.368], ["N", 0.8333, 0.1667, 0.368], ["Ga", 0.0, 0.5, 0.3313], ["Ga", 0.1667, 0.8333, 0.3313], ["Ga", 0.0, 0.0, 0.3313], ["Ga", 0.1667, 0.3333, 0.3313], ["Ga", 0.3333, 0.6667, 0.3313], ["Ga", 0.3333, 0.1667, 0.3313], ["Ga", 0.5, 0.5, 0.3313], ["Ga", 0.6667, 0.8333, 0.3313], ["Ga", 0.5, 0.0, 0.3313], ["Ga", 0.6667, 0.3333, 0.3313], ["Ga", 0.8333, 0.6667, 0.3313], ["Ga", 0.8333, 0.1667, 0.3313], ["N", 0.1667, 0.6667, 0.3193], ["N", 0.3333, 1.0, 0.3193], ["N", 0.1667, 0.1667, 0.3193], ["N", 0.3333, 0.5, 0.3193], ["N", 0.5, 0.8333, 0.3193], ["N", 0.5, 0.3333, 0.3193], ["N", 0.6667, 0.6667, 0.3193], ["N", 0.8333, 1.0, 0.3193], ["N", 0.6667, 0.1667, 0.3193], ["N", 0.8333, 0.5, 0.3193], ["N", 0.0, 0.8333, 0.3193], ["N", 1.0, 0.3333, 0.3193], ["H", 0.3333, 1.0, 0.3002], ["H", 0.1667, 0.1667, 0.3002], ["H", 0.3333, 0.5, 0.3002], ["H", 0.5, 0.8333, 0.3002], ["H", 0.6667, 0.6667, 0.3002], ["H", 0.6667, 0.1667, 0.3002], ["H", 0.8333, 0.5, 0.3002], ["H", 0.0, 0.8333, 0.3002], ["H", 1.0, 0.3333, 0.3002], ["Ga", 0.0008, 0.5015, 0.9978], ["Ga", 0.1718, 0.8315, 0.0007], ["Ga", 0.0017, 0.9958, 0.0007], ["Ga", 0.1746, 0.3465, 0.9978], ["Ga", 0.3392, 0.6718, 0.9988], ["Ga", 0.3345, 0.1654, 0.9983], ["Ga", 0.5143, 0.5026, 0.9991], ["Ga", 0.6666, 0.8352, 0.9994], ["Ga", 0.4989, 0.9977, 0.9983], ["Ga", 0.6626, 0.3242, 0.9972], ["Ga", 0.8348, 0.6709, 0.0095], ["Ga", 0.843, 0.1652, 0.9993], ["N", 0.1673, 0.6618, 0.0122], ["N", 0.3356, 0.0016, 0.0123], ["N", 0.1669, 0.1706, 0.0103], ["N", 0.3451, 0.5059, 0.0108], ["N", 0.5033, 0.836, 0.0121], ["N", 0.5025, 0.3305, 0.0115], ["N", 0.6692, 0.6733, 0.0137], ["N", 0.8362, 0.9978, 0.0127], ["N", 0.6715, 0.164, 0.0103], ["N", 0.8296, 0.4981, 0.0109], ["N", 0.0065, 0.8343, 0.0134], ["N", 0.0038, 0.337, 0.0112], ["Ga", 0.1669, 0.6654, 0.0483], ["Ga", 0.3347, 0.0012, 0.0484], ["Ga", 0.1677, 0.1685, 0.0476], ["Ga", 0.3347, 0.501, 0.0477], ["Ga", 0.5, 0.8339, 0.0483], ["Ga", 0.5003, 0.3325, 0.0479], ["Ga", 0.6636, 0.6675, 0.05], ["Ga", 0.8332, 0.9997, 0.0487], ["Ga", 0.6669, 0.1655, 0.0476], ["Ga", 0.8328, 0.4959, 0.0489], ["Ga", 0.0039, 0.8365, 0.0502], ["Ga", 0.001, 0.3336, 0.0479], ["N", 0.0, 0.5, 0.0607], ["N", 0.1667, 0.8333, 0.0607], ["N", 0.0, 0.0, 0.0607], ["N", 0.1667, 0.3333, 0.0607], ["N", 0.3333, 0.6667, 0.0607], ["N", 0.3333, 0.1667, 0.0607], ["N", 0.5, 0.5, 0.0607], ["N", 0.6667, 0.8333, 0.0607], ["N", 0.5, 0.0, 0.0607], ["N", 0.6667, 0.3333, 0.0607], ["N", 0.8333, 0.6667, 0.0607], ["N", 0.8333, 0.1667, 0.0607], ["Ga", 0.0, 0.5, 0.0974], ["Ga", 0.1667, 0.8333, 0.0974], ["Ga", 0.0, 0.0, 0.0974], ["Ga", 0.1667, 0.3333, 0.0974], ["Ga", 0.3333, 0.6667, 0.0974], ["Ga", 0.3333, 0.1667, 0.0974], ["Ga", 0.5, 0.5, 0.0974], ["Ga", 0.6667, 0.8333, 0.0974], ["Ga", 0.5, 0.0, 0.0974], ["Ga", 0.6667, 0.3333, 0.0974], ["Ga", 0.8333, 0.6667, 0.0974], ["Ga", 0.8333, 0.1667, 0.0974], ["N", 0.1667, 0.6667, 0.1094], ["N", 0.3333, 1.0, 0.1094], ["N", 0.1667, 0.1667, 0.1094], ["N", 0.3333, 0.5, 0.1094], ["N", 0.5, 0.8333, 0.1094], ["N", 0.5, 0.3333, 0.1094], ["N", 0.6667, 0.6667, 0.1094], ["N", 0.8333, 1.0, 0.1094], ["N", 0.6667, 0.1667, 0.1094], ["N", 0.8333, 0.5, 0.1094], ["N", 0.0, 0.8333, 0.1094], ["N", 1.0, 0.3333, 0.1094], ["Ga", 0.1667, 0.6667, 0.1461], ["Ga", 0.3333, 1.0, 0.1461], ["Ga", 0.1667, 0.1667, 0.1461], ["Ga", 0.3333, 0.5, 0.1461], ["Ga", 0.5, 0.8333, 0.1461], ["Ga", 0.5, 0.3333, 0.1461], ["Ga", 0.6667, 0.6667, 0.1461], ["Ga", 0.8333, 1.0, 0.1461], ["Ga", 0.6667, 0.1667, 0.1461], ["Ga", 0.8333, 0.5, 0.1461], ["Ga", 0.0, 0.8333, 0.1461], ["Ga", 1.0, 0.3333, 0.1461], ["N", 0.0, 0.5, 0.1581], ["N", 0.1667, 0.8333, 0.1581], ["N", 0.0, 0.0, 0.1581], ["N", 0.1667, 0.3333, 0.1581], ["N", 0.3333, 0.6667, 0.1581], ["N", 0.3333, 0.1667, 0.1581], ["N", 0.5, 0.5, 0.1581], ["N", 0.6667, 0.8333, 0.1581], ["N", 0.5, 0.0, 0.1581], ["N", 0.6667, 0.3333, 0.1581], ["N", 0.8333, 0.6667, 0.1581], ["N", 0.8333, 0.1667, 0.1581], ["Ga", 0.0, 0.5, 0.1948], ["Ga", 0.1667, 0.8333, 0.1948], ["Ga", 0.0, 0.0, 0.1948], ["Ga", 0.1667, 0.3333, 0.1948], ["Ga", 0.3333, 0.6667, 0.1948], ["Ga", 0.3333, 0.1667, 0.1948], ["Ga", 0.5, 0.5, 0.1948], ["Ga", 0.6667, 0.8333, 0.1948], ["Ga", 0.5, 0.0, 0.1948], ["Ga", 0.6667, 0.3333, 0.1948], ["Ga", 0.8333, 0.6667, 0.1948], ["Ga", 0.8333, 0.1667, 0.1948], ["N", 0.1667, 0.6667, 0.2068], ["N", 0.3333, 1.0, 0.2068], ["N", 0.1667, 0.1667, 0.2068], ["N", 0.3333, 0.5, 0.2068], ["N", 0.5, 0.8333, 0.2068], ["N", 0.5, 0.3333, 0.2068], ["N", 0.6667, 0.6667, 0.2068], ["N", 0.8333, 1.0, 0.2068], ["N", 0.6667, 0.1667, 0.2068], ["N", 0.8333, 0.5, 0.2068], ["N", 0.0, 0.8333, 0.2068], ["N", 1.0, 0.3333, 0.2068], ["H", 0.3333, 1.0, 0.2259], ["H", 0.1667, 0.1667, 0.2259], ["H", 0.3333, 0.5, 0.2259], ["H", 0.5, 0.8333, 0.2259], ["H", 0.6667, 0.6667, 0.2259], ["H", 0.6667, 0.1667, 0.2259], ["H", 0.8333, 0.5, 0.2259], ["H", 0.0, 0.8333, 0.2259], ["H", 1.0, 0.3333, 0.2259], ["O", 0.6062, 0.7617, 0.7344], ["O", 0.2423, 0.5632, 0.8613], ["Ca", 0.0331, 0.3726, 0.8748], ["Ca", 0.1067, 0.3988, 0.6941], ["Ca", 0.1242, 0.1658, 0.8398], ["Ca", 0.3092, 0.9914, 0.5818], ["Ca", 0.2665, 0.0025, 0.6399], ["O", 0.2025, 0.7932, 0.5589], ["Ca", 0.3532, 0.7493, 0.8891], ["O", 0.8048, 0.0048, 0.7583], ["Ca", 0.3292, 0.0324, 0.7052], ["Ca", 0.14, 0.167, 0.9507], ["Ca", 0.7902, 0.55, 0.9558], ["O", 0.857, 0.7016, 0.5627], ["O", 0.3776, 0.204, 0.5604], ["O", 0.5905, 0.3899, 0.5906], ["O", 0.3741, 0.5986, 0.913], ["O", 0.0717, 0.049, 0.6503], ["O", 0.1256, 0.2053, 0.6905], ["Ca", 0.9898, 0.3426, 0.5844], ["Be", 0.2605, 0.1961, 0.7637], ["O", 0.911, 0.6599, 0.9207], ["Ca", 0.5102, 0.2777, 0.7454], ["O", 0.2739, 0.1261, 0.7386], ["Be", 0.1762, 0.135, 0.6721], ["O", 0.1491, 0.8563, 0.6786], ["O", 0.4742, 0.1046, 0.6134], ["Ca", 0.8988, 0.0929, 0.6662], ["Ca", 0.8347, 0.2801, 0.9416], ["O", 0.3093, 0.3565, 0.8241], ["Ca", 0.0999, 0.8658, 0.9328], ["O", 0.878, 0.1396, 0.9654], ["Ca", 0.2748, 0.6857, 0.6319], ["Ca", 0.4844, 0.1552, 0.9399], ["O", 0.1085, 0.0546, 0.9133], ["O", 0.5861, 0.5322, 0.9673], ["O", 0.9711, 0.4936, 0.964], ["O", 0.8308, 0.5726, 0.6791], ["O", 0.1433, 0.2436, 0.8798], ["O", 0.6912, 0.8639, 0.9651], ["O", 0.3344, 0.8126, 0.7046], ["O", 0.8048, 0.2364, 0.6133], ["O", 0.0017, 0.2849, 0.8338], ["O", 0.9977, 0.1482, 0.6104], ["Ca", 0.6996, 0.9086, 0.8469], ["Be", 0.8487, 0.176, 0.8422], ["O", 0.8155, 0.1497, 0.872], ["Ca", 0.9348, 0.031, 0.8877], ["Be", 0.4833, 0.3525, 0.5702], ["O", 0.3847, 0.8921, 0.6555], ["O", 0.3266, 0.1678, 0.9643], ["Be", 0.6906, 0.4818, 0.6637], ["Ca", 0.487, 0.3148, 0.6291], ["Ca", 0.5459, 0.8741, 0.9362], ["Ca", 0.6034, 0.0951, 0.6425], ["Ca", 0.2016, 0.4796, 0.8215], ["O", 0.9224, 0.9698, 0.8496], ["Be", 0.6816, 0.0632, 0.8908], ["Ca", 0.1915, 0.2179, 0.5784], ["O", 0.4745, 0.478, 0.5594], ["Ca", 0.7592, 0.3253, 0.6937], ["O", 0.0617, 0.0191, 0.5602], ["Be", 0.9488, 0.5612, 0.9121], ["O", 0.3302, 0.1684, 0.6722], ["Ca", 0.9438, 0.8013, 0.6536], ["O", 0.1207, 0.189, 0.7708], ["O", 0.298, 0.829, 0.9252], ["Be", 0.2675, 0.813, 0.6759], ["Ca", 0.1748, 0.5612, 0.9414], ["Ca", 0.5609, 0.9156, 0.7155], ["Ca", 0.9512, 0.8978, 0.5938], ["O", 0.6728, 0.3161, 0.9623], ["O", 0.3623, 0.5705, 0.6983], ["Be", 0.8422, 0.9834, 0.964], ["O", 0.1618, 0.3947, 0.736], ["O", 0.1969, 0.3824, 0.9633], ["Ca", 0.904, 0.4228, 0.6393], ["Be", 0.7575, 0.8712, 0.743], ["O", 0.5937, 0.902, 0.8845], ["Be", 0.8476, 0.1235, 0.6168], ["O", 0.6696, 0.3373, 0.6547], ["O", 0.9873, 0.4549, 0.91], ["O", 0.1181, 0.8595, 0.6104], ["O", 0.9508, 0.4352, 0.7215], ["O", 0.3499, 0.3079, 0.9121], ["Ca", 0.7962, 0.1764, 0.7399], ["Be", 0.1446, 0.3464, 0.7659], ["Ca", 0.6858, 0.6488, 0.7041], ["O", 0.1744, 0.8201, 0.9671], ["Ca", 0.0236, 0.6596, 0.5839], ["Ca", 0.3712, 0.6037, 0.5734], ["O", 0.1804, 0.3926, 0.5601], ["Be", 0.309, 0.6684, 0.6937], ["O", 0.5064, 0.0127, 0.5628], ["O", 0.8076, 0.1437, 0.5638], ["O", 0.2776, 0.463, 0.7816], ["O", 0.8702, 0.8638, 0.7242], ["O", 0.801, 0.0462, 0.7056], ["O", 0.7841, 0.8435, 0.6764], ["Ca", 0.6154, 0.9291, 0.5876], ["Be", 0.3365, 0.3736, 0.7955], ["Ca", 0.408, 0.4732, 0.9423], ["O", 0.9298, 0.4629, 0.5596], ["O", 0.4668, 0.9806, 0.9642], ["O", 0.9091, 0.2977, 0.6701], ["Ca", 0.4079, 0.5425, 0.7421], ["O", 0.9706, 0.9598, 0.966], ["O", 0.6057, 0.7756, 0.5608], ["Be", 0.2109, 0.1977, 0.9014], ["O", 0.59, 0.146, 0.7217], ["Be", 0.1136, 0.1438, 0.6267], ["O", 0.0817, 0.5359, 0.6113], ["Ca", 0.6667, 0.622, 0.5852], ["Ca", 0.6553, 0.2269, 0.5829], ["Be", 0.0333, 0.4113, 0.7425], ["Ca", 0.031, 0.6561, 0.7009], ["Ca", 0.9076, 0.1384, 0.7926], ["O", 0.2607, 0.2041, 0.6167], ["Ca", 0.63, 0.7467, 0.6417], ["O", 0.6624, 0.1118, 0.9169], ["O", 0.5735, 0.5171, 0.6612], ["Ca", 0.3943, 0.3848, 0.6887], ["O", 0.7924, 0.7343, 0.6198], ["O", 0.9774, 0.3297, 0.7672], ["Ca", 0.3525, 0.457, 0.8808], ["O", 0.1849, 0.6289, 0.6742], ["O", 0.3952, 0.3062, 0.7768], ["Ca", 0.0501, 0.0985, 0.7313], ["Be", 0.8191, 0.9171, 0.702], ["O", 0.5336, 0.4466, 0.7218], ["O", 0.7317, 0.9896, 0.6292], ["O", 0.748, 0.0786, 0.8225], ["O", 0.3503, 0.7092, 0.9651], ["Be", 0.3161, 0.8384, 0.9561], ["O", 0.4605, 0.7024, 0.6096]]}, "structure_after_r2scan": {"lattice_angstrom": [[9.567, 5.524, 0.0], [-9.567, 5.524, 0.0], [0.0, 0.0, 53.325]], "sites_fractional": [["Ga", 0.9869, 0.4894, 0.5274], ["Ga", 0.1665, 0.8255, 0.5274], ["Ga", 0.006, 0.9997, 0.5283], ["Ga", 0.1638, 0.3414, 0.5267], ["Ga", 0.3289, 0.6713, 0.5176], ["Ga", 0.3342, 0.1686, 0.5264], ["Ga", 0.4995, 0.5016, 0.5255], ["Ga", 0.6605, 0.8258, 0.5286], ["Ga", 0.4967, 0.0009, 0.5288], ["Ga", 0.6702, 0.3368, 0.5191], ["Ga", 0.8381, 0.6738, 0.5287], ["Ga", 0.8285, 0.1586, 0.53], ["N", 0.155, 0.6556, 0.5128], ["N", 0.3314, 0.9998, 0.515], ["N", 0.1697, 0.1747, 0.515], ["N", 0.3342, 0.5042, 0.5134], ["N", 0.5, 0.8381, 0.5141], ["N", 0.5003, 0.3349, 0.5134], ["N", 0.6677, 0.6656, 0.5147], ["N", 0.8316, 0.9933, 0.5164], ["N", 0.6653, 0.1655, 0.5148], ["N", 0.8324, 0.5071, 0.5132], ["N", 0.0046, 0.834, 0.5146], ["N", 0.9917, 0.3261, 0.5146], ["Ga", 0.1623, 0.6654, 0.4765], ["Ga", 0.333, 0.9997, 0.4783], ["Ga", 0.1662, 0.1671, 0.4783], ["Ga", 0.3329, 0.4981, 0.4766], ["Ga", 0.5035, 0.8369, 0.4771], ["Ga", 0.4984, 0.3331, 0.4766], ["Ga", 0.6683, 0.6674, 0.4782], ["Ga", 0.8339, 0.9993, 0.4791], ["Ga", 0.6672, 0.1643, 0.4776], ["Ga", 0.8355, 0.5038, 0.4769], ["Ga", 0.0005, 0.8337, 0.4783], ["Ga", 0.9982, 0.3318, 0.4783], ["N", 0.0, 0.5, 0.4655], ["N", 0.1667, 0.8333, 0.4655], ["N", 0.0, 0.0, 0.4655], ["N", 0.1667, 0.3333, 0.4655], ["N", 0.3333, 0.6667, 0.4655], ["N", 0.3333, 0.1667, 0.4655], ["N", 0.5, 0.5, 0.4655], ["N", 0.6667, 0.8333, 0.4655], ["N", 0.5, 0.0, 0.4655], ["N", 0.6667, 0.3333, 0.4655], ["N", 0.8333, 0.6667, 0.4655], ["N", 0.8333, 0.1667, 0.4655], ["Ga", 0.0, 0.5, 0.4287], ["Ga", 0.1667, 0.8333, 0.4287], ["Ga", 0.0, 0.0, 0.4287], ["Ga", 0.1667, 0.3333, 0.4287], ["Ga", 0.3333, 0.6667, 0.4287], ["Ga", 0.3333, 0.1667, 0.4287], ["Ga", 0.5, 0.5, 0.4287], ["Ga", 0.6667, 0.8333, 0.4287], ["Ga", 0.5, 0.0, 0.4287], ["Ga", 0.6667, 0.3333, 0.4287], ["Ga", 0.8333, 0.6667, 0.4287], ["Ga", 0.8333, 0.1667, 0.4287], ["N", 0.1667, 0.6667, 0.4167], ["N", 0.3333, 1.0, 0.4167], ["N", 0.1667, 0.1667, 0.4167], ["N", 0.3333, 0.5, 0.4167], ["N", 0.5, 0.8333, 0.4167], ["N", 0.5, 0.3333, 0.4167], ["N", 0.6667, 0.6667, 0.4167], ["N", 0.8333, 1.0, 0.4167], ["N", 0.6667, 0.1667, 0.4167], ["N", 0.8333, 0.5, 0.4167], ["N", 0.0, 0.8333, 0.4167], ["N", 1.0, 0.3333, 0.4167], ["Ga", 0.1667, 0.6667, 0.38], ["Ga", 0.3333, 1.0, 0.38], ["Ga", 0.1667, 0.1667, 0.38], ["Ga", 0.3333, 0.5, 0.38], ["Ga", 0.5, 0.8333, 0.38], ["Ga", 0.5, 0.3333, 0.38], ["Ga", 0.6667, 0.6667, 0.38], ["Ga", 0.8333, 1.0, 0.38], ["Ga", 0.6667, 0.1667, 0.38], ["Ga", 0.8333, 0.5, 0.38], ["Ga", 0.0, 0.8333, 0.38], ["Ga", 1.0, 0.3333, 0.38], ["N", 0.0, 0.5, 0.368], ["N", 0.1667, 0.8333, 0.368], ["N", 0.0, 0.0, 0.368], ["N", 0.1667, 0.3333, 0.368], ["N", 0.3333, 0.6667, 0.368], ["N", 0.3333, 0.1667, 0.368], ["N", 0.5, 0.5, 0.368], ["N", 0.6667, 0.8333, 0.368], ["N", 0.5, 0.0, 0.368], ["N", 0.6667, 0.3333, 0.368], ["N", 0.8333, 0.6667, 0.368], ["N", 0.8333, 0.1667, 0.368], ["Ga", 0.0, 0.5, 0.3313], ["Ga", 0.1667, 0.8333, 0.3313], ["Ga", 0.0, 0.0, 0.3313], ["Ga", 0.1667, 0.3333, 0.3313], ["Ga", 0.3333, 0.6667, 0.3313], ["Ga", 0.3333, 0.1667, 0.3313], ["Ga", 0.5, 0.5, 0.3313], ["Ga", 0.6667, 0.8333, 0.3313], ["Ga", 0.5, 0.0, 0.3313], ["Ga", 0.6667, 0.3333, 0.3313], ["Ga", 0.8333, 0.6667, 0.3313], ["Ga", 0.8333, 0.1667, 0.3313], ["N", 0.1667, 0.6667, 0.3193], ["N", 0.3333, 1.0, 0.3193], ["N", 0.1667, 0.1667, 0.3193], ["N", 0.3333, 0.5, 0.3193], ["N", 0.5, 0.8333, 0.3193], ["N", 0.5, 0.3333, 0.3193], ["N", 0.6667, 0.6667, 0.3193], ["N", 0.8333, 1.0, 0.3193], ["N", 0.6667, 0.1667, 0.3193], ["N", 0.8333, 0.5, 0.3193], ["N", 0.0, 0.8333, 0.3193], ["N", 1.0, 0.3333, 0.3193], ["H", 0.3333, 1.0, 0.3002], ["H", 0.1667, 0.1667, 0.3002], ["H", 0.3333, 0.5, 0.3002], ["H", 0.5, 0.8333, 0.3002], ["H", 0.6667, 0.6667, 0.3002], ["H", 0.6667, 0.1667, 0.3002], ["H", 0.8333, 0.5, 0.3002], ["H", 0.0, 0.8333, 0.3002], ["H", 1.0, 0.3333, 0.3002], ["Ga", 0.0003, 0.5004, 0.9976], ["Ga", 0.1701, 0.832, 0.0001], ["Ga", 0.9968, 0.9919, 0.0018], ["Ga", 0.1732, 0.342, 0.9978], ["Ga", 0.3359, 0.6694, 0.9993], ["Ga", 0.3359, 0.1682, 0.9983], ["Ga", 0.5135, 0.5029, 0.9988], ["Ga", 0.6631, 0.8338, 0.0001], ["Ga", 0.4958, 0.9958, 0.9978], ["Ga", 0.6605, 0.323, 0.9971], ["Ga", 0.8328, 0.6697, 0.0091], ["Ga", 0.8418, 0.1646, 0.9997], ["N", 0.1651, 0.6625, 0.0121], ["N", 0.3344, 0.0022, 0.0119], ["N", 0.1651, 0.1671, 0.0104], ["N", 0.3429, 0.5038, 0.0108], ["N", 0.4999, 0.8351, 0.0123], ["N", 0.5029, 0.3318, 0.0117], ["N", 0.6676, 0.6726, 0.0137], ["N", 0.8331, 0.9971, 0.0133], ["N", 0.6693, 0.1625, 0.0101], ["N", 0.8286, 0.4973, 0.0106], ["N", 0.0051, 0.8319, 0.0136], ["N", 0.0038, 0.3363, 0.0112], ["Ga", 0.1665, 0.6657, 0.0482], ["Ga", 0.3344, 0.0012, 0.0481], ["Ga", 0.1676, 0.1682, 0.0476], ["Ga", 0.3345, 0.5007, 0.0476], ["Ga", 0.4994, 0.834, 0.0484], ["Ga", 0.5003, 0.3327, 0.048], ["Ga", 0.6634, 0.6674, 0.0499], ["Ga", 0.8327, 0.9997, 0.0491], ["Ga", 0.6663, 0.165, 0.0474], ["Ga", 0.8327, 0.4958, 0.0486], ["Ga", 0.0037, 0.8358, 0.0501], ["Ga", 0.0012, 0.3337, 0.0478], ["N", 0.0, 0.5, 0.0607], ["N", 0.1667, 0.8333, 0.0607], ["N", 0.0, 0.0, 0.0607], ["N", 0.1667, 0.3333, 0.0607], ["N", 0.3333, 0.6667, 0.0607], ["N", 0.3333, 0.1667, 0.0607], ["N", 0.5, 0.5, 0.0607], ["N", 0.6667, 0.8333, 0.0607], ["N", 0.5, 0.0, 0.0607], ["N", 0.6667, 0.3333, 0.0607], ["N", 0.8333, 0.6667, 0.0607], ["N", 0.8333, 0.1667, 0.0607], ["Ga", 0.0, 0.5, 0.0974], ["Ga", 0.1667, 0.8333, 0.0974], ["Ga", 0.0, 0.0, 0.0974], ["Ga", 0.1667, 0.3333, 0.0974], ["Ga", 0.3333, 0.6667, 0.0974], ["Ga", 0.3333, 0.1667, 0.0974], ["Ga", 0.5, 0.5, 0.0974], ["Ga", 0.6667, 0.8333, 0.0974], ["Ga", 0.5, 0.0, 0.0974], ["Ga", 0.6667, 0.3333, 0.0974], ["Ga", 0.8333, 0.6667, 0.0974], ["Ga", 0.8333, 0.1667, 0.0974], ["N", 0.1667, 0.6667, 0.1094], ["N", 0.3333, 1.0, 0.1094], ["N", 0.1667, 0.1667, 0.1094], ["N", 0.3333, 0.5, 0.1094], ["N", 0.5, 0.8333, 0.1094], ["N", 0.5, 0.3333, 0.1094], ["N", 0.6667, 0.6667, 0.1094], ["N", 0.8333, 1.0, 0.1094], ["N", 0.6667, 0.1667, 0.1094], ["N", 0.8333, 0.5, 0.1094], ["N", 0.0, 0.8333, 0.1094], ["N", 1.0, 0.3333, 0.1094], ["Ga", 0.1667, 0.6667, 0.1461], ["Ga", 0.3333, 1.0, 0.1461], ["Ga", 0.1667, 0.1667, 0.1461], ["Ga", 0.3333, 0.5, 0.1461], ["Ga", 0.5, 0.8333, 0.1461], ["Ga", 0.5, 0.3333, 0.1461], ["Ga", 0.6667, 0.6667, 0.1461], ["Ga", 0.8333, 1.0, 0.1461], ["Ga", 0.6667, 0.1667, 0.1461], ["Ga", 0.8333, 0.5, 0.1461], ["Ga", 0.0, 0.8333, 0.1461], ["Ga", 1.0, 0.3333, 0.1461], ["N", 0.0, 0.5, 0.1581], ["N", 0.1667, 0.8333, 0.1581], ["N", 0.0, 0.0, 0.1581], ["N", 0.1667, 0.3333, 0.1581], ["N", 0.3333, 0.6667, 0.1581], ["N", 0.3333, 0.1667, 0.1581], ["N", 0.5, 0.5, 0.1581], ["N", 0.6667, 0.8333, 0.1581], ["N", 0.5, 0.0, 0.1581], ["N", 0.6667, 0.3333, 0.1581], ["N", 0.8333, 0.6667, 0.1581], ["N", 0.8333, 0.1667, 0.1581], ["Ga", 0.0, 0.5, 0.1948], ["Ga", 0.1667, 0.8333, 0.1948], ["Ga", 0.0, 0.0, 0.1948], ["Ga", 0.1667, 0.3333, 0.1948], ["Ga", 0.3333, 0.6667, 0.1948], ["Ga", 0.3333, 0.1667, 0.1948], ["Ga", 0.5, 0.5, 0.1948], ["Ga", 0.6667, 0.8333, 0.1948], ["Ga", 0.5, 0.0, 0.1948], ["Ga", 0.6667, 0.3333, 0.1948], ["Ga", 0.8333, 0.6667, 0.1948], ["Ga", 0.8333, 0.1667, 0.1948], ["N", 0.1667, 0.6667, 0.2068], ["N", 0.3333, 1.0, 0.2068], ["N", 0.1667, 0.1667, 0.2068], ["N", 0.3333, 0.5, 0.2068], ["N", 0.5, 0.8333, 0.2068], ["N", 0.5, 0.3333, 0.2068], ["N", 0.6667, 0.6667, 0.2068], ["N", 0.8333, 1.0, 0.2068], ["N", 0.6667, 0.1667, 0.2068], ["N", 0.8333, 0.5, 0.2068], ["N", 0.0, 0.8333, 0.2068], ["N", 1.0, 0.3333, 0.2068], ["H", 0.3333, 1.0, 0.2259], ["H", 0.1667, 0.1667, 0.2259], ["H", 0.3333, 0.5, 0.2259], ["H", 0.5, 0.8333, 0.2259], ["H", 0.6667, 0.6667, 0.2259], ["H", 0.6667, 0.1667, 0.2259], ["H", 0.8333, 0.5, 0.2259], ["H", 0.0, 0.8333, 0.2259], ["H", 1.0, 0.3333, 0.2259], ["O", 0.5746, 0.7415, 0.7341], ["O", 0.2399, 0.5344, 0.8617], ["Ca", 0.0319, 0.3477, 0.8763], ["Ca", 0.0805, 0.3751, 0.6949], ["Ca", 0.109, 0.1347, 0.8408], ["Ca", 0.3038, 0.9849, 0.5818], ["Ca", 0.2538, 0.9919, 0.6405], ["O", 0.2001, 0.7864, 0.5588], ["Ca", 0.3508, 0.713, 0.8904], ["O", 0.7613, 0.9807, 0.76], ["Ca", 0.3072, 0.0163, 0.7054], ["Ca", 0.1298, 0.1438, 0.952], ["Ca", 0.7895, 0.5451, 0.9557], ["O", 0.8538, 0.6966, 0.5628], ["O", 0.3735, 0.1997, 0.5607], ["O", 0.5838, 0.3843, 0.5911], ["O", 0.3533, 0.5479, 0.9132], ["O", 0.0548, 0.033, 0.6497], ["O", 0.0988, 0.1825, 0.6904], ["Ca", 0.9807, 0.3342, 0.5846], ["Be", 0.2305, 0.1613, 0.7651], ["O", 0.9036, 0.6362, 0.9191], ["Ca", 0.4808, 0.2555, 0.7461], ["O", 0.2449, 0.1006, 0.7391], ["Be", 0.1554, 0.1175, 0.6722], ["O", 0.1267, 0.84, 0.6789], ["O", 0.4636, 0.0956, 0.6141], ["Ca", 0.8792, 0.0743, 0.6668], ["Ca", 0.8276, 0.2704, 0.9419], ["O", 0.2921, 0.3293, 0.8252], ["Ca", 0.1033, 0.8376, 0.9289], ["O", 0.8761, 0.1367, 0.9659], ["Ca", 0.2595, 0.6822, 0.6314], ["Ca", 0.4793, 0.1513, 0.9386], ["O", 0.1108, 0.0327, 0.9152], ["O", 0.5868, 0.5307, 0.9673], ["O", 0.972, 0.4885, 0.9638], ["O", 0.8116, 0.5596, 0.6811], ["O", 0.1417, 0.2155, 0.8813], ["O", 0.6833, 0.8636, 0.966], ["O", 0.2995, 0.7847, 0.7057], ["O", 0.7941, 0.229, 0.6134], ["O", 0.9883, 0.2557, 0.8355], ["O", 0.9886, 0.1441, 0.6108], ["Ca", 0.6936, 0.8767, 0.851], ["Be", 0.8381, 0.1452, 0.845], ["O", 0.812, 0.1245, 0.8748], ["Ca", 0.9318, 0.0091, 0.8911], ["Be", 0.4785, 0.3486, 0.5703], ["O", 0.3711, 0.8833, 0.6579], ["O", 0.3391, 0.19, 0.9643], ["Be", 0.6753, 0.471, 0.6648], ["Ca", 0.4774, 0.3058, 0.6293], ["Ca", 0.5416, 0.8706, 0.9367], ["Ca", 0.5934, 0.0868, 0.6434], ["Ca", 0.1854, 0.4522, 0.8223], ["O", 0.9157, 0.9396, 0.8538], ["Be", 0.6777, 0.0427, 0.8932], ["Ca", 0.1864, 0.213, 0.5789], ["O", 0.4698, 0.4742, 0.5597], ["Ca", 0.7386, 0.3084, 0.6944], ["O", 0.0565, 0.0132, 0.561], ["Be", 0.9436, 0.5369, 0.9119], ["O", 0.31, 0.1538, 0.673], ["Ca", 0.923, 0.7871, 0.6559], ["O", 0.0908, 0.1561, 0.7723], ["O", 0.2925, 0.8024, 0.9248], ["Be", 0.2444, 0.7959, 0.6764], ["Ca", 0.1783, 0.5365, 0.9414], ["Ca", 0.5285, 0.8951, 0.7152], ["Ca", 0.9488, 0.8912, 0.5951], ["O", 0.6686, 0.312, 0.9622], ["O", 0.3249, 0.5428, 0.6992], ["Be", 0.8348, 0.9794, 0.9651], ["O", 0.1308, 0.3565, 0.7368], ["O", 0.1963, 0.3651, 0.9633], ["Ca", 0.8938, 0.4129, 0.64], ["Be", 0.7236, 0.8526, 0.7439], ["O", 0.5925, 0.878, 0.8889], ["Be", 0.8381, 0.1176, 0.6174], ["O", 0.6568, 0.3288, 0.6553], ["O", 0.984, 0.4322, 0.9106], ["O", 0.1167, 0.849, 0.61], ["O", 0.9299, 0.4134, 0.7225], ["O", 0.3652, 0.2717, 0.9097], ["Ca", 0.7641, 0.1545, 0.741], ["Be", 0.117, 0.314, 0.7671], ["Ca", 0.6649, 0.6327, 0.7058], ["O", 0.1724, 0.8272, 0.9663], ["Ca", 0.0184, 0.652, 0.5836], ["Ca", 0.3639, 0.5991, 0.5736], ["O", 0.1744, 0.3863, 0.5604], ["Be", 0.2788, 0.6454, 0.6934], ["O", 0.502, 0.0086, 0.5628], ["O", 0.8019, 0.1387, 0.5637], ["O", 0.2529, 0.4297, 0.7822], ["O", 0.8407, 0.8496, 0.7257], ["O", 0.771, 0.0299, 0.7063], ["O", 0.7623, 0.8291, 0.6776], ["Ca", 0.6098, 0.9241, 0.5877], ["Be", 0.3125, 0.3402, 0.7965], ["Ca", 0.4052, 0.4272, 0.9419], ["O", 0.9243, 0.4569, 0.5593], ["O", 0.458, 0.9747, 0.9637], ["O", 0.8853, 0.2775, 0.6702], ["Ca", 0.3763, 0.5207, 0.742], ["O", 0.9571, 0.949, 0.9678], ["O", 0.6012, 0.771, 0.5609], ["Be", 0.2164, 0.1685, 0.9016], ["O", 0.5598, 0.1267, 0.7217], ["Be", 0.1011, 0.1354, 0.6271], ["O", 0.0698, 0.5254, 0.6114], ["Ca", 0.6627, 0.6177, 0.5851], ["Ca", 0.6462, 0.2203, 0.5831], ["Be", 0.008, 0.3825, 0.7435], ["Ca", 0.0145, 0.6397, 0.7023], ["Ca", 0.8778, 0.1095, 0.7937], ["O", 0.2496, 0.196, 0.6175], ["Ca", 0.6165, 0.7376, 0.6417], ["O", 0.654, 0.1, 0.9179], ["O", 0.5583, 0.5069, 0.6621], ["Ca", 0.3741, 0.3709, 0.6884], ["O", 0.7829, 0.7287, 0.6201], ["O", 0.9512, 0.3033, 0.7684], ["Ca", 0.3498, 0.4218, 0.8796], ["O", 0.1617, 0.613, 0.673], ["O", 0.3653, 0.2647, 0.7788], ["Ca", 0.0291, 0.0837, 0.7315], ["Be", 0.79, 0.9014, 0.7033], ["O", 0.5046, 0.4283, 0.7228], ["O", 0.7224, 0.9825, 0.6298], ["O", 0.7342, 0.0426, 0.8262], ["O", 0.3386, 0.7017, 0.9658], ["Be", 0.3082, 0.8258, 0.9561], ["O", 0.449, 0.7002, 0.6098]]}, "definitions": "The barrier for holes is the channel's valence edge less the insulator's, and that for electrons is the insulator's conduction edge less the channel's. By our own rule, the glass's valence edge passes over one filled level for every 20 anions, which in oxides usually puts it 0.2 to 0.7 eV under the highest, and with nitrogen can put it further. Its conduction edge passes over up to as many empty levels that are spread over fewer than ten atoms.", "run_times": ["r²SCAN and HSE06 on the channel's crystal (4 atoms): 11 s on 16 vCPUs (Intel Xeon).", "melt, quench and vibrations of the glass with PET-MAD, 6 runs (120 atoms): 2,843 to 2,996 s each on 4 vCPUs (AMD EPYC).", "r²SCAN relaxation of the glass in the DFT code, 6 runs (120 atoms): 212 to 1,113 s each on 16 vCPUs (AMD EPYC, Intel Xeon).", "levels of the glass in the DFT code, once with HSE06 and twice with dielectric-dependent PBE0, 6 runs (120 atoms): 263 to 553 s each on 16 vCPUs (AMD EPYC, Intel Xeon).", "melt and quench of the insulator on the channel with PET-MAD, 10 runs (303 atoms): 1,235 to 3,299 s each on 16 vCPUs (AMD EPYC).", "r²SCAN relaxation of the stack in the DFT code, 10 runs (393 atoms): 587 to 1,064 s each on 16 vCPUs (AMD EPYC, Intel Xeon)."]}